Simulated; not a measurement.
{"material": "amorphous SiO₂/largely crystalline HfO₂ with an oxide layer of 75% Ti and 25% Lu", "family": "dipole layers between amorphous silica and largely crystalline hafnia", "design": {"dopant": "Ti", "codopant": "Lu", "share": 25}, "added_cations_1e14_per_cm2": {"Lu": 1.81, "Ti": 5.44}, "method": "Learned potentials made this structure. NEP89 quenched the two films, and PET-MAD relaxed them, and then, with every mass set to 25 u, melted the middle of the stack at 5000 K, held it at 3200 K for 4.5 ps, cooled it to 1400 K in 9 ps and then to 100 K, and relaxed it. r²SCAN at 500 eV (PAW, Γ point, dipole correction) then relaxed it for up to 12 steps, towards 0.12 eV/Å. Atoms tagged 0 stayed where the potentials put them, and those tagged 2 moved as one body. The undoped stacks' and crystalline oxides' values were calculated beforehand in the DFT code, with the same PAW files. A threshold shift is the vacuum step of a blank, which is the same stack with a layer of HfO₂, less this stack's.", "check_against_measurements": "This method missed its check: for six elements, differences between mean shifts were 0.32 V off, where 0.25 was allowed and predicting no change gives 0.44. That supports a large change's direction, and not its size. The other quantities are unchecked. No measured shift was compared for Lu. Measured with Ti alone, in other stacks: about +0.25 V for 1 nm of its oxide (Maeng et al., Applied Physics Letters 96, 082905, 2010).", "limits": "There is no silicon channel, gate metal or fixed charge, and the layer was put at the interface by hand. The potentials have no explicit long-range electrostatics. PET-MAD's energies favour large dipoles more than r²SCAN's do, so it probably exaggerates differences between layers. The slab's free faces can set its gap. The melt's height is fixed by an assumed volume for each oxide, which the added thickness mostly repeats.", "note": "This is one small glass. Its step scatters from glass to glass by 0.6 to 1.2 V, depending on the layer, so only the mean of many is a prediction. A state's shares are as the DFT code divides it among the atoms, and another division would give other shares.", "zero_of_the_shifts": "The blank only adds HfO₂ to HfO₂, which should shift nothing, yet its vacuum step lies 0.26 ± 0.05 V from that of the stack with no layer, for an unknown cause. So the zero of these shifts is unsure by about that much, and those from the blank were mostly more negative than the measured ones. This layer's mean shift is negative from the blank and positive from the stack with no layer, so the calculation doesn't show which way it moves a threshold.", "threshold_shift_of_all_cells_V": {"mean": -0.099, "standard_error": 0.064, "cells": 126, "mean_from_the_stack_with_no_layer": 0.167}, "r2SCAN": {"vacuum_step_hafnia_less_silica_eV": -0.538, "slab_gap_eV": 2.984, "highest_filled_state_shares": {"Si": 0.0, "O": 0.95, "Hf": 0.04, "Ti": 0.0, "Lu": 0.0}, "lowest_empty_state_shares": {"Si": 0.01, "O": 0.19, "Hf": 0.01, "Ti": 0.78, "Lu": 0.0}, "threshold_shift_V": -0.88, "largest_force_left_eV_per_angstrom": 0.119, "dopants": {"Lu": {"effective_coordination_number": 5.78, "oxygen_bond_angstrom": 2.236, "share_of_its_oxygens_on_Si": 0.2, "share_of_its_oxygens_on_Hf": 0.8}, "Ti": {"effective_coordination_number": 4.02, "oxygen_bond_angstrom": 1.852, "share_of_its_oxygens_on_Si": 0.23, "share_of_its_oxygens_on_Hf": 0.64}}, "Si_O_Si_bridges": 44, "oxygens_on_one_Si": 9, "O_O_bonds": 0}, "structure_from_the_learned_potentials": {"cell_angstrom": [10.5, 10.5, 29.0], "elements": "Si O O Si Si Si Si O O Si Si O Si O O O O O O Si O O Si O O O O Si O Si O Si O O O O O O Si O O O Si O Si O Si Si O Si O Si Si O O Si O O O O O O O Si O Si O O O O O O O O O Hf Hf Hf O O O Hf O Hf O Hf O Hf Hf Hf O O O Hf O O Hf Hf O O Hf Hf O O O Hf O O Hf O O Hf O O O O O Hf Hf O O Hf O O Hf O O Hf Hf O O O O O O O O O O O Hf O O O Ti O Ti O Lu Ti Lu O O O O O O O O O Ti Ti O O O O Ti", "tags": "00011000001101010111011001100101111101110100111110001101111001001010101012121222221222212211211211212121112211121121212211221222211121121121112211111111111111111111111", "positions_angstrom": [[0.76, 0.581, 6.009], [4.452, 4.374, 8.175], [8.65, 3.185, 6.898], [4.531, 4.706, 11.76], [9.762, 4.993, 10.562], [4.683, 7.5, 6.708], [5.706, 1.906, 6.101], [0.191, 9.733, 6.716], [2.17, 0.05, 5.356], [8.631, 1.666, 6.309], [6.656, 6.836, 11.103], [6.264, 8.393, 11.395], [9.533, 9.768, 7.858], [8.034, 10.33, 12.891], [4.379, 6.017, 6.095], [0.616, 4.528, 11.388], [1.183, 1.844, 6.934], [1.773, 0.407, 10.915], [8.387, 4.635, 11.3], [7.688, 9.862, 14.412], [5.341, 3.475, 5.837], [5.524, 9.991, 9.471], [7.278, 6.973, 14.309], [3.704, 10.429, 7.611], [3.813, 7.754, 8.064], [4.197, 10.106, 11.89], [9.898, 6.623, 10.464], [9.352, 4.511, 7.502], [2.787, 3.875, 6.198], [1.496, 5.386, 12.494], [4.206, 8.718, 5.718], [8.846, 1.195, 12.613], [3.853, 8.068, 10.532], [5.317, 5.91, 11.033], [6.241, 6.251, 15.357], [4.211, 10.048, 15.234], [7.197, 1.58, 5.558], [6.894, 0.467, 15.254], [3.273, 4.29, 9.259], [7.191, 6.4, 12.672], [8.646, 0.603, 7.551], [3.997, 3.76, 10.572], [1.56, 3.396, 7.145], [2.054, 3.38, 8.691], [2.98, 7.379, 9.375], [3.094, 4.926, 12.587], [0.584, 7.639, 10.871], [3.259, 0.912, 11.279], [2.745, 5.793, 9.544], [7.62, 7.162, 7.857], [9.89, 1.242, 5.316], [4.726, 0.668, 8.641], [5.011, 9.16, 10.77], [3.408, 1.982, 12.423], [8.622, 8.436, 7.854], [0.238, 10.432, 10.722], [7.215, 6.85, 9.508], [3.908, 1.342, 9.852], [0.058, 4.702, 16.29], [9.582, 4.357, 9.098], [0.354, 4.46, 6.866], [0.039, 9.014, 11.5], [4.675, 0.869, 5.382], [4.265, 4.461, 6.55], [10.312, 10.094, 9.216], [3.661, 10.243, 5.986], [1.482, 7.965, 9.543], [8.454, 5.859, 7.273], [1.52, 6.938, 12.002], [5.608, 1.663, 7.718], [5.489, 4.003, 12.843], [6.298, 7.531, 6.97], [2.453, 5.192, 19.557], [6.42, 1.574, 23.682], [2.378, 8.242, 19.309], [4.981, 1.572, 22.156], [0.332, 10.46, 15.163], [10.237, 5.068, 22.152], [6.094, 10.321, 21.869], [8.864, 5.066, 23.62], [3.568, 6.828, 21.677], [10.232, 1.572, 22.153], [4.751, 2.194, 17.632], [4.979, 8.574, 22.162], [3.566, 10.326, 21.674], [7.567, 10.321, 23.254], [8.826, 3.312, 21.669], [6.47, 5.704, 17.37], [7.57, 6.82, 23.254], [7.57, 3.317, 23.252], [7.444, 8.67, 19.89], [9.908, 5.165, 20.042], [3.608, 8.578, 23.634], [3.783, 3.421, 19.361], [4.639, 2.129, 15.056], [8.82, 6.822, 21.67], [0.477, 1.642, 18.254], [3.527, 10.174, 19.547], [1.168, 8.573, 23.681], [4.918, 5.057, 20.092], [2.317, 6.822, 23.259], [5.4, 0.545, 16.546], [6.103, 3.32, 21.861], [8.681, 4.019, 14.086], [6.727, 3.87, 16.504], [8.464, 3.399, 19.633], [0.853, 3.32, 21.861], [6.425, 5.068, 23.682], [8.391, 0.028, 19.54], [1.888, 2.896, 14.337], [6.936, 10.196, 17.892], [2.319, 3.32, 23.255], [7.404, 1.751, 19.557], [1.821, 0.134, 18.649], [0.846, 6.822, 21.868], [4.852, 8.535, 20.038], [0.844, 10.323, 21.868], [3.704, 6.686, 19.508], [2.315, 10.323, 23.258], [8.86, 8.572, 23.625], [6.78, 8.524, 14.269], [0.697, 8.816, 18.328], [3.61, 1.573, 23.63], [3.575, 3.319, 21.673], [0.009, 3.422, 14.839], [6.095, 6.823, 21.871], [1.173, 5.07, 23.681], [10.231, 8.573, 22.154], [4.986, 5.07, 22.157], [7.548, 5.131, 19.022], [10.238, 6.949, 17.982], [10.013, 8.557, 20.011], [8.816, 10.323, 21.667], [3.888, 4.618, 15.162], [4.305, 1.531, 20.042], [6.42, 8.571, 23.684], [9.969, 1.526, 20.069], [9.735, 3.248, 18.175], [1.167, 1.576, 23.683], [1.995, 2.952, 18.53], [8.759, 6.929, 19.481], [0.408, 1.69, 16.202], [3.613, 5.071, 23.626], [8.86, 1.567, 23.627], [5.016, 3.482, 16.331], [0.892, 8.851, 16.308], [3.754, 6.295, 16.02], [4.914, 7.138, 17.741], [0.158, 6.738, 15.642], [3.44, 9.207, 13.964], [0.758, 4.909, 18.319], [0.79, 5.286, 13.925], [2.224, 6.282, 16.835], [1.794, 9.874, 13.887], [3.452, 7.49, 14.632], [7.694, 2.288, 12.356], [4.51, 4.771, 17.615], [9.887, 1.495, 13.843], [7.492, 7.395, 17.816], [9.788, 10.371, 18.063], [3.555, 3.088, 13.909], [6.177, 8.655, 18.503], [8.781, 6.811, 14.801], [4.543, 9.794, 17.884], [9.741, 1.056, 11.27], [9.125, 9.561, 15.082], [7.516, 4.02, 12.791]]}, "structure_after_r2SCAN": {"cell_angstrom": [10.5, 10.5, 29.0], "elements": "Si O O Si Si Si Si O O Si Si O Si O O O O O O Si O O Si O O O O Si O Si O Si O O O O O O Si O O O Si O Si O Si Si O Si O Si Si O O Si O O O O O O O Si O Si O O O O O O O O O Hf Hf Hf O O O Hf O Hf O Hf O Hf Hf Hf O O O Hf O O Hf Hf O O Hf Hf O O O Hf O O Hf O O Hf O O O O O Hf Hf O O Hf O O Hf O O Hf Hf O O O O O O O O O O O Hf O O O Ti O Ti O Lu Ti Lu O O O O O O O O O Ti Ti O O O O Ti", "tags": "00011000001101010111011001100101111101110100111110001101111001001010101012121222221222212211211211212121112211121121212211221222211121121121112211111111111111111111111", "positions_angstrom": [[0.76, 0.581, 6.009], [4.452, 4.374, 8.175], [8.65, 3.185, 6.898], [4.47, 4.735, 11.744], [9.635, 5.241, 10.453], [4.683, 7.5, 6.708], [5.706, 1.906, 6.101], [0.191, 9.733, 6.716], [2.17, 0.05, 5.356], [8.631, 1.666, 6.309], [6.815, 6.673, 11.059], [6.418, 8.284, 11.305], [9.533, 9.768, 7.858], [7.737, 10.856, 12.74], [4.379, 6.017, 6.095], [0.344, 4.69, 11.42], [1.183, 1.844, 6.934], [1.803, 0.425, 10.889], [8.145, 5.392, 11.211], [7.62, 10.13, 14.206], [5.341, 3.475, 5.837], [5.527, 9.972, 9.456], [7.016, 7.201, 14.414], [3.704, 10.429, 7.611], [3.813, 7.754, 8.064], [4.255, 10.072, 11.85], [9.977, 6.803, 10.159], [9.352, 4.511, 7.502], [2.787, 3.875, 6.198], [1.38, 5.502, 12.446], [4.206, 8.718, 5.718], [8.792, 1.551, 12.432], [3.978, 7.976, 10.562], [5.412, 5.808, 11.005], [5.833, 6.716, 15.463], [4.314, 10.146, 15.155], [7.197, 1.58, 5.558], [6.943, 0.641, 15.252], [3.262, 4.307, 9.25], [6.936, 6.403, 12.922], [8.646, 0.603, 7.551], [3.949, 3.765, 10.575], [1.56, 3.396, 7.145], [2.054, 3.38, 8.691], [3.041, 7.394, 9.401], [2.972, 4.987, 12.488], [0.615, 7.778, 10.763], [3.302, 0.895, 11.271], [2.716, 5.813, 9.53], [7.62, 7.162, 7.857], [9.89, 1.242, 5.316], [4.726, 0.668, 8.641], [5.134, 9.085, 10.767], [3.425, 1.941, 12.446], [8.622, 8.436, 7.854], [0.25, 10.513, 10.696], [7.172, 6.834, 9.398], [3.936, 1.361, 9.852], [-0.026, 4.967, 16.216], [9.582, 4.357, 9.098], [0.354, 4.46, 6.866], [0.025, 9.096, 11.476], [4.675, 0.869, 5.382], [4.265, 4.461, 6.55], [10.321, 10.12, 9.202], [3.661, 10.243, 5.986], [1.613, 8.132, 9.53], [8.454, 5.859, 7.273], [1.475, 7.022, 11.903], [5.608, 1.663, 7.718], [5.354, 4.018, 12.891], [6.298, 7.531, 6.97], [2.353, 5.499, 19.501], [6.314, 1.911, 23.635], [2.252, 8.576, 19.243], [4.876, 1.91, 22.109], [0.276, 10.716, 14.993], [10.132, 5.405, 22.105], [5.988, 10.658, 21.822], [8.759, 5.404, 23.573], [3.463, 7.165, 21.629], [10.126, 1.909, 22.106], [4.796, 2.448, 17.584], [4.874, 8.911, 22.114], [3.461, 10.663, 21.626], [7.462, 10.658, 23.207], [8.721, 3.649, 21.621], [6.305, 6.002, 17.442], [7.464, 7.157, 23.207], [7.465, 3.654, 23.205], [7.336, 8.969, 19.896], [9.826, 5.489, 19.987], [3.503, 8.915, 23.587], [3.666, 3.764, 19.307], [4.528, 2.282, 15.07], [8.714, 7.159, 21.622], [0.37, 1.952, 18.17], [3.418, 10.521, 19.487], [1.062, 8.91, 23.634], [4.815, 5.385, 20.013], [2.212, 7.159, 23.211], [5.39, 0.778, 16.496], [5.997, 3.658, 21.814], [8.498, 4.221, 14.109], [6.61, 4.274, 16.394], [8.397, 3.689, 19.588], [0.748, 3.657, 21.814], [6.32, 5.405, 23.634], [8.292, 0.327, 19.498], [1.761, 3.061, 14.212], [6.854, 10.479, 17.888], [2.213, 3.657, 23.208], [7.32, 2.059, 19.53], [1.71, 0.447, 18.567], [0.741, 7.159, 21.821], [4.724, 8.903, 20.023], [0.739, 10.66, 21.82], [3.557, 7.042, 19.515], [2.209, 10.66, 23.211], [8.755, 8.909, 23.577], [6.734, 8.773, 14.063], [0.579, 9.146, 18.259], [3.504, 1.91, 23.583], [3.47, 3.656, 21.625], [-0.082, 3.643, 14.816], [5.989, 7.16, 21.823], [1.068, 5.407, 23.634], [10.126, 8.91, 22.107], [4.881, 5.407, 22.11], [7.451, 5.416, 19.021], [10.134, 7.252, 17.907], [9.906, 8.882, 19.94], [8.711, 10.66, 21.62], [3.754, 4.77, 15.055], [4.168, 1.871, 19.98], [6.315, 8.908, 23.637], [9.888, 1.862, 20.006], [9.642, 3.561, 18.1], [1.062, 1.913, 23.635], [1.912, 3.257, 18.406], [8.666, 7.228, 19.44], [0.285, 1.929, 16.101], [3.508, 5.408, 23.579], [8.755, 1.904, 23.58], [4.935, 3.732, 16.291], [0.714, 9.155, 16.214], [3.643, 6.473, 15.832], [4.822, 7.427, 17.887], [-0.042, 7.024, 15.614], [3.449, 9.401, 13.886], [0.668, 5.211, 18.25], [0.66, 5.494, 13.871], [2.135, 6.559, 16.707], [1.832, 10.179, 13.844], [3.322, 7.669, 14.438], [7.922, 2.838, 11.954], [4.364, 5.038, 17.504], [9.771, 1.794, 13.72], [7.374, 7.684, 17.824], [9.669, 10.687, 18.006], [3.468, 3.164, 13.866], [6.065, 8.944, 18.525], [8.451, 6.96, 15.066], [4.444, 10.107, 17.84], [9.771, 1.162, 11.2], [9.144, 9.728, 14.6], [7.382, 4.35, 12.827]]}, "run_times": ["melt and quench of 2 cells with the learned potential PET-MAD, 64 runs (167 atoms): 2,076 to 5,847 s each on 4 vCPUs (AMD EPYC, Intel Xeon).", "r²SCAN relaxation, 128 runs (167 atoms): 122 to 1,165 s each on 16 vCPUs (AMD EPYC, Intel Xeon).", "HSE06 single point, 4 runs (167 atoms): 754 to 1,381 s each on 16 vCPUs (Intel Xeon)."]}